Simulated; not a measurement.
{"formula": "LiTa3Ir4Sb4", "space_group": "I-42m", "property": "Bader charges", "method": {"name": "r²SCAN, with Bader's analysis of the density", "program": "our DFT code", "known_error": "In our tests on over 100 crystals, our DFT code's and VASP's mean charges of an element differed by 0.01 e in the median, and by about 0.3 e at most, in perchlorates, where our DFT code's match a calculation with all the electrons."}, "notes": ["Sites are numbered by element in the order of the structure's list, and are given only where an element's atoms differ by 0.05 e or more.", "A Bader charge is not an oxidation state: in a salt it's usually smaller, and in an alloy it also counts how the atoms share the space.", "Our own script averages the atoms' charges, and gives any maximum of the density on a bond between two like atoms of a non-metal or metalloid to those atoms.", "The values leave out spin–orbit coupling."], "caution": "The crystal's structure or ground state is in some doubt; see the notes after the results.", "values": {"mean_charges_e": {"Li": 0.87, "Ta": 1.54, "Ir": -1.56, "Sb": 0.18}, "charges_of_unlike_sites_e": {"Sb1": 0.05, "Sb2": 0.31}, "mean_basin_volumes_Å3": {"Li": 3.5, "Ta": 14.8, "Ir": 24.3, "Sb": 23.0}}, "structure": {"cell": {"a": 6.209, "c": 12.307}, "sites": [["Li", "2a", 0, 0, 0], ["Ta", "2b", 0, 0, 0.5], ["Ta", "4d", 0, 0.5, 0.25], ["Ir", "8i", 0.2335, 0.2335, 0.3684], ["Sb", "4c", 0, 0.5, 0], ["Sb", "4e", 0, 0, 0.2357]], "relaxed_in": "r²SCAN", "starting_structure": "a calculated one from the Open Quantum Materials Database"}, "ground_state": {"method": "r²SCAN", "program": "our DFT code", "energy_above_hull_meV_per_atom": 0, "magnetic_order": "none"}, "notes_on_the_results": {"notes": ["The remaining notes are on the crystal's structure and ground state.", "Without spin–orbit coupling, a narrow gap in r²SCAN of a compound of Sb, Te, Hg or Tl can be too wide as well as too narrow."]}, "run_times": {"this_property": ["Our DFT code, r²SCAN single point with Bader charges (12 atoms, 144 k-points): 37 s on 4 vCPUs (AMD EPYC)."]}}